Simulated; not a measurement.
{"formula": "TlAg(CO3)2", "space_group": "R-3", "property": "spin–orbit splittings at the band edges", "method": {"name": "r²SCAN with spin–orbit coupling", "program": "dft", "known_error": "In our tests on 11 semiconductors with no atom heavier than tellurium, r²SCAN's split-off energies were typically 5% under the measured ones (in Carrier and Wei, arXiv:cond-mat/0403409), while its gaps are usually too narrow, and its spin splittings have had only one test against measurement (Sakano et al., arXiv:1205.3005)."}, "notes": ["The bands, and so the gap, were made self-consistent with spin–orbit coupling, with no atom moved.", "The crystal has an inversion, which with time reversal keeps every level twofold, so no band's spins are split.", "Coordinates of k are in the reciprocal axes of the conventional cell.", "The remaining notes are on the crystal's structure and ground state.", "r²SCAN puts Cu's and Ag's filled d levels too high, so such a compound's gap is typically 0.8 to 1.5 eV too narrow, and can close."], "structure": {"cell": {"a": 4.984, "c": 17.207}, "sites": [["Tl", "3a", 0, 0, 0], ["Ag", "3b", 0, 0, 0.5], ["C", "6c", 0, 0, 0.2593], ["O", "18f", 0.0011, 0.2586, 0.7416]], "relaxed_in": "r²SCAN", "starting_structure": "a calculated one from the Alexandria database"}, "values": {"r²SCAN_gap_without_the_coupling_eV": 1.13, "r²SCAN_gap_with_the_coupling_eV": 1.1, "valence_top_at": "zone-boundary point k = (0, 0.5, 1)", "conduction_bottom_at": "Γ", "valence_spin_splitting_meV": 0, "valence_spin_splitting_coefficient_α_eV_Å": 0, "conduction_spin_splitting_meV": 0, "conduction_spin_splitting_coefficient_α_eV_Å": 0}, "ground_state": {"method": "r²SCAN", "program": "dft", "energy_above_hull_meV_per_atom": 0, "magnetic_order": "none"}, "notes_on_the_results": {"notes": ["Without the coupling, neither edge is a threefold level that lies clear of the other bands, so no split-off energy is given."]}, "run_times": {"this_property": ["r²SCAN+SOC single point with band energies (10 atoms, 81 k-points, with a search for the band edges over many further k-points): 7 s on 16 vCPUs (AMD EPYC)."]}}